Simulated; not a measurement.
{"formula": "La2Cu4Al3Sn", "space_group": "P-4m2", "property": "orbital make-up of the electronic states", "method": {"name": "r²SCAN, with Löwdin's projections of the states", "program": "our DFT code", "known_error": "In our tests on 61 crystals, our DFT code and VASP agreed within 0.05 eV on a centre and 1 point on a share nine times in ten, but another choice of orbitals often changes a share by 10 to 60% of itself, and typically moves a centre by 0.1 eV, or by 0.3 for an early metal's d and 0.7 for a metal's p."}, "notes": ["Our DFT code projects the states on free atoms' orbitals, made orthogonal by Löwdin's method, and our own script averages over energy, so counts and shares are approximate.", "A shell's centre is the mean energy of the middle 80% of its filled states, over all its element's atoms, and its marks are the means around their 10% and 90% points. Its count includes its share of the bonds, so a formally empty shell has one too.", "Energies are from the Fermi level, and states are counted down to −12 eV, or −17 for La 5d, Al 3p, Sn 5s and Sn 5p. A shell may have gaps between its marks, so its centre is a mean and needn't be a level. Weight in a distant band can pull a mark far out, and the centre too.", "Densities of states are of both spins, and are converged to about 5%, except beside narrow peaks and in dips. Those at the Fermi level are averaged over about 0.1 eV, so beside a steep edge they take in its tail.", "The rest of the states lies in shells that aren't named, such as most elements' outer s, or in no orbital, as between the atoms. Most metals' empty p shells aren't projected on, so their neighbours' counts and shares take in part of that weight.", "The d shell of La is wide enough to take in part of the neighbours' states, so its weight in the filled states and at the Fermi level can be too high.", "The f shell of La is empty in the free atom, so its count is mixed in from other states, and its weight in the filled states and at the Fermi level depends much on the projection.", "These states are calculated without spin–orbit coupling, which would split Sn 5p."], "structure": {"cell": {"a": 4.322, "c": 10.356}, "sites": [["La", "2g", 0, 0.5, 0.2378], ["Cu", "1a", 0, 0, 0], ["Cu", "1b", 0.5, 0.5, 0], ["Cu", "2g", 0, 0.5, 0.6426], ["Al", "1c", 0.5, 0.5, 0.5], ["Al", "2g", 0, 0.5, 0.8838], ["Sn", "1d", 0, 0, 0.5]], "relaxed_in": "r²SCAN", "starting_structure": "a calculated one from the Alexandria database"}, "values": {"filled_shells": {"La 5d": {"electrons_per_atom": 2.3, "centre_eV": -2.11, "lower_mark_eV": -5.9, "upper_mark_eV": -0.2}, "La 4f": {"electrons_per_atom": 0.1, "centre_eV": -1.73, "lower_mark_eV": -4.3, "upper_mark_eV": -0.2}, "Cu 3d": {"electrons_per_atom": 9.7, "centre_eV": -3.32, "lower_mark_eV": -4.0, "upper_mark_eV": -2.6}, "Al 3p": {"electrons_per_atom": 2.5, "centre_eV": -2.44, "lower_mark_eV": -7.0, "upper_mark_eV": -0.3}, "Sn 5s": {"electrons_per_atom": 1.3, "centre_eV": -7.77, "lower_mark_eV": -9.6, "upper_mark_eV": -2.8}, "Sn 5p": {"electrons_per_atom": 3.0, "centre_eV": -3.17, "lower_mark_eV": -6.6, "upper_mark_eV": -0.8}}, "states_at_the_fermi_level_per_eV_per_atom": 0.55, "mean_states_per_eV_per_atom_in_ranges_from_the_fermi_level": {"−1.5 to 0 eV": 0.56, "−0.3 to 0 eV": 0.65, "0 to 0.3 eV": 0.46, "0 to 1.5 eV": 0.33}, "shares_at_the_fermi_level_percent": {"La 5d": 41, "Al 3p": 30, "Cu 3d": 9, "Sn 5p": 5, "La 4f": 3, "Sn 5s": 1, "the rest": 11}, "states_at_the_fermi_level_per_eV_per_atom_of_its_element": {"La 5d": 1.12, "La 4f": 0.082, "Cu 3d": 0.13, "Al 3p": 0.55, "Sn 5s": 0.032, "Sn 5p": 0.26}}, "ground_state": {"method": "r²SCAN", "program": "our DFT code", "energy_above_hull_meV_per_atom": 96, "magnetic_order": "none"}, "notes_on_the_results": {"notes": ["Within 1.5 eV of the Fermi level the density of states, per eV and atom and averaged over about 0.1 eV, is highest (0.70) at −0.25 eV. Within 1.5 eV of the Fermi level it is lowest (0.21) at +1.20 eV."]}, "run_times": {"this_property": ["Our DFT code, r²SCAN single point with density of states (10 atoms, 256 k-points, 1,575-point k-mesh for the density of states): 32 s on 16 vCPUs (AMD EPYC)."]}}